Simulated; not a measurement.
{"formula": "Tb6Ni2Sn", "space_group": "Immm", "property": "Bader charges", "method": {"name": "r²SCAN, with Bader's analysis of the density", "program": "our DFT code", "known_error": "In our tests on ten compounds of lanthanides with 4f in the core, our DFT code's charge on the lanthanide was 0.03 to 0.08 e higher than VASP's, and no other element's differed by more."}, "notes": ["Sites are numbered by element in the order of the structure's list, and are given only where an element's atoms differ by 0.05 e or more.", "A Bader charge is not an oxidation state: in a salt it's usually smaller, and in an alloy it also counts how the atoms share the space.", "Our own script averages the atoms' charges, and gives any maximum of the density on a bond between two like atoms of a non-metal or metalloid to those atoms.", "Electrons between the atoms, as in an electride, count as an atom's unless the density has a maximum there.", "The values leave out spin–orbit coupling.", "The remaining notes are on the crystal's structure and ground state.", "Tb is calculated as trivalent, with its 4f electrons held in the core, so their moment and levels are left out. Its PAW file is pslibrary's, regenerated with an added f projector that was set by agreement with VASP.", "The ground state's values with spin–orbit coupling are our DFT code's without it, plus the changes that VASP finds in r²SCAN, since our DFT code can't add it with our PAW files that hold 4f electrons in the core."], "values": {"mean_charges_e": {"Tb": 0.95, "Ni": -1.8, "Sn": -2.09}, "charges_of_unlike_sites_e": {"Tb1": 0.74, "Tb2": 1.03, "Tb3": 1.07, "Ni1": -1.73, "Ni2": -1.87, "Sn1": -2.18, "Sn2": -1.99}, "mean_basin_volumes_Å3": {"Tb": 23.3, "Ni": 24.4, "Sn": 41.5}}, "structure": {"cell": {"a": 9.289, "b": 9.79, "c": 10.123}, "sites": [["Tb", "8l", 0, 0.2947, 0.229], ["Tb", "8m", 0.1909, 0, 0.1743], ["Tb", "8n", 0.2948, 0.3192, 0], ["Ni", "4g", 0, 0.1438, 0], ["Ni", "4i", 0, 0, 0.3759], ["Sn", "2b", 0, 0.5, 0.5], ["Sn", "2d", 0.5, 0, 0.5]], "relaxed_in": "r²SCAN", "starting_structure": "a calculated one from the Materials Project"}, "ground_state": {"method": "r²SCAN", "program": "our DFT code", "energy_above_hull_meV_per_atom": 39, "magnetic_order_without_4f_moments": "none"}, "run_times": {"this_property": ["Our DFT code, r²SCAN single point with Bader charges (18 atoms, 192 k-points): 35 s on 16 vCPUs (AMD EPYC)."]}}